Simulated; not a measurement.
{"series": "on bare cubic TaN(100), distorted: MCl₃ dissociates at its bond to Cl", "what_changes": "the central atom M", "about": "These values are gathered from the members' own records, and the series may have further members that aren't given here. A pair of members is compared in the methods that have both. The methods disagree on it if two put it in opposite orders, each by more than any stated margin, and it's otherwise too close to tell if one is within that margin. Signs are counted likewise. A percentage is null where the mean size is within the margin. Agreement between methods doesn't show that they're right.", "quantities": [{"quantity": "the barrier from the lowest earlier minimum on the surface to the saddle, in eV", "methods_and_checks": ["Plane-wave PAW DFT on slabs in the DFT code, with no zero-point terms. A learned potential proposed the structures, r²SCAN+rVV10 converged them, and any other method is a single point on those. This sort of step missed our check against measurements. Against 10 barriers from the gas to the dissociation of H₂, CH₄ and NH₃ on elemental metals, derived from experiments, r²SCAN+rVV10 was off by 0.34 eV on average (55% of their mean size), and too low in 9. Of 24 differences over 0.3 eV between those cases, r²SCAN+rVV10 had the right sign in 24, and was off by 0.26 eV (35%) on average. Most of the references are for a rigid face, where ours relaxes. That of H₂ on Ru is on the way in from the gas, where ours is a later saddle. No precursor was checked. RPBE has no dispersion term, so can put a state that dispersion binds, as it does a large adsorbed molecule, far too high. The methods' agreement is therefore also counted without it."], "members": [{"member": "Al (monomer)", "note": "Its own record lists a doubt.", "r²SCAN+rVV10": 0.45, "rev-vdW-DF2": 0.45, "RPBE": 0.98}, {"member": "B", "note": "Its own record lists a doubt.", "r²SCAN+rVV10": 0.15, "rev-vdW-DF2": 0.15, "RPBE": 0.13}], "agreement": {"margin": 0.03, "all methods but RPBE": {"on_each_member's_sign": {"agree": 2, "disagree": 0}, "on_each_pair's_order": {"agree": 1, "disagree": 0}}, "all methods": {"on_each_member's_sign": {"agree": 2, "disagree": 0}, "on_each_pair's_order": {"agree": 1, "disagree": 0}}, "rev-vdW-DF2 against r²SCAN+rVV10": {"on_each_member's_sign": {"agree": 2, "disagree": 0}, "on_each_pair's_order": {"agree": 1, "disagree": 0}, "mean_difference": 0.0, "mean_absolute_difference_as_percent_of_the_mean_size": 0.0, "mean_absolute_difference_in_changes_between_members_as_percent_of_their_mean_size": 0.0}, "RPBE against r²SCAN+rVV10": {"on_each_member's_sign": {"agree": 2, "disagree": 0}, "on_each_pair's_order": {"agree": 1, "disagree": 0}, "mean_difference": 0.255, "mean_absolute_difference_as_percent_of_the_mean_size": 91.7, "mean_absolute_difference_in_changes_between_members_as_percent_of_their_mean_size": 183.3}}}, {"quantity": "the largest rise on the whole way from the reactants to the products, any desorption included, in eV", "methods_and_checks": ["Plane-wave PAW DFT on slabs in the DFT code, with no zero-point terms. A learned potential proposed the structures, r²SCAN+rVV10 converged them, and any other method is a single point on those. This sort of step missed our check against measurements. Against 10 barriers from the gas to the dissociation of H₂, CH₄ and NH₃ on elemental metals, derived from experiments, r²SCAN+rVV10 was off by 0.34 eV on average (55% of their mean size), and too low in 9. Of 24 differences over 0.3 eV between those cases, r²SCAN+rVV10 had the right sign in 24, and was off by 0.26 eV (35%) on average. Most of the references are for a rigid face, where ours relaxes. That of H₂ on Ru is on the way in from the gas, where ours is a later saddle. No precursor was checked. RPBE has no dispersion term, so can put a state that dispersion binds, as it does a large adsorbed molecule, far too high. The methods' agreement is therefore also counted without it."], "members": [{"member": "Al (monomer)", "note": "Its own record lists a doubt.", "r²SCAN+rVV10": 0.45, "rev-vdW-DF2": 0.45, "RPBE": 0.98}, {"member": "B", "note": "Its own record lists a doubt.", "r²SCAN+rVV10": 0.15, "rev-vdW-DF2": 0.15, "RPBE": 0.13}], "agreement": {"margin": 0.03, "all methods but RPBE": {"on_each_member's_sign": {"agree": 2, "disagree": 0}, "on_each_pair's_order": {"agree": 1, "disagree": 0}}, "all methods": {"on_each_member's_sign": {"agree": 2, "disagree": 0}, "on_each_pair's_order": {"agree": 1, "disagree": 0}}, "rev-vdW-DF2 against r²SCAN+rVV10": {"on_each_member's_sign": {"agree": 2, "disagree": 0}, "on_each_pair's_order": {"agree": 1, "disagree": 0}, "mean_difference": 0.0, "mean_absolute_difference_as_percent_of_the_mean_size": 0.0, "mean_absolute_difference_in_changes_between_members_as_percent_of_their_mean_size": 0.0}, "RPBE against r²SCAN+rVV10": {"on_each_member's_sign": {"agree": 2, "disagree": 0}, "on_each_pair's_order": {"agree": 1, "disagree": 0}, "mean_difference": 0.255, "mean_absolute_difference_as_percent_of_the_mean_size": 91.7, "mean_absolute_difference_in_changes_between_members_as_percent_of_their_mean_size": 183.3}}}, {"quantity": "the saddle's energy from the gas, in eV", "methods_and_checks": ["Plane-wave PAW DFT on slabs in the DFT code, with no zero-point terms. A learned potential proposed the structures, r²SCAN+rVV10 converged them, and any other method is a single point on those. This sort of step missed our check against measurements. Against 10 barriers from the gas to the dissociation of H₂, CH₄ and NH₃ on elemental metals, derived from experiments, r²SCAN+rVV10 was off by 0.34 eV on average (55% of their mean size), and too low in 9. Of 24 differences over 0.3 eV between those cases, r²SCAN+rVV10 had the right sign in 24, and was off by 0.26 eV (35%) on average. Most of the references are for a rigid face, where ours relaxes. That of H₂ on Ru is on the way in from the gas, where ours is a later saddle. No precursor was checked. RPBE has no dispersion term, so can put a state that dispersion binds, as it does a large adsorbed molecule, far too high. The methods' agreement is therefore also counted without it."], "members": [{"member": "Al (monomer)", "note": "Its own record lists a doubt.", "r²SCAN+rVV10": -3.0, "rev-vdW-DF2": -2.58, "RPBE": -0.98}, {"member": "B", "note": "Its own record lists a doubt.", "r²SCAN+rVV10": -2.89, "rev-vdW-DF2": -2.53, "RPBE": -1.47}], "agreement": {"margin": 0.03, "all methods but RPBE": {"on_each_member's_sign": {"agree": 2, "disagree": 0}, "on_each_pair's_order": {"agree": 1, "disagree": 0}}, "all methods": {"on_each_member's_sign": {"agree": 2, "disagree": 0}, "on_each_pair's_order": {"agree": 0, "disagree": 1}}, "rev-vdW-DF2 against r²SCAN+rVV10": {"on_each_member's_sign": {"agree": 2, "disagree": 0}, "on_each_pair's_order": {"agree": 1, "disagree": 0}, "mean_difference": 0.39, "mean_absolute_difference_as_percent_of_the_mean_size": 13.2, "mean_absolute_difference_in_changes_between_members_as_percent_of_their_mean_size": 54.5}, "RPBE against r²SCAN+rVV10": {"on_each_member's_sign": {"agree": 2, "disagree": 0}, "on_each_pair's_order": {"agree": 0, "disagree": 1}, "mean_difference": 1.72, "mean_absolute_difference_as_percent_of_the_mean_size": 58.4, "mean_absolute_difference_in_changes_between_members_as_percent_of_their_mean_size": 545.5}}}, {"quantity": "the adsorption energy, in eV", "methods_and_checks": ["Plane-wave PAW DFT on slabs in the DFT code, with no zero-point terms. A learned potential proposed the structures, r²SCAN+rVV10 converged them, and any other method is a single point on those. This sort of step missed our check against measurements. Against 10 barriers from the gas to the dissociation of H₂, CH₄ and NH₃ on elemental metals, derived from experiments, r²SCAN+rVV10 was off by 0.34 eV on average (55% of their mean size), and too low in 9. Of 24 differences over 0.3 eV between those cases, r²SCAN+rVV10 had the right sign in 24, and was off by 0.26 eV (35%) on average. Most of the references are for a rigid face, where ours relaxes. That of H₂ on Ru is on the way in from the gas, where ours is a later saddle. No precursor was checked. RPBE has no dispersion term, so can put a state that dispersion binds, as it does a large adsorbed molecule, far too high. The methods' agreement is therefore also counted without it."], "members": [{"member": "Al (monomer)", "note": "Its own record lists a doubt.", "r²SCAN+rVV10": -3.45, "rev-vdW-DF2": -3.03, "RPBE": -1.96}, {"member": "B", "note": "Its own record lists a doubt.", "r²SCAN+rVV10": -3.04, "rev-vdW-DF2": -2.68, "RPBE": -1.6}], "agreement": {"margin": 0.03, "all methods but RPBE": {"on_each_member's_sign": {"agree": 2, "disagree": 0}, "on_each_pair's_order": {"agree": 1, "disagree": 0}}, "all methods": {"on_each_member's_sign": {"agree": 2, "disagree": 0}, "on_each_pair's_order": {"agree": 1, "disagree": 0}}, "rev-vdW-DF2 against r²SCAN+rVV10": {"on_each_member's_sign": {"agree": 2, "disagree": 0}, "on_each_pair's_order": {"agree": 1, "disagree": 0}, "mean_difference": 0.39, "mean_absolute_difference_as_percent_of_the_mean_size": 12.0, "mean_absolute_difference_in_changes_between_members_as_percent_of_their_mean_size": 14.6}, "RPBE against r²SCAN+rVV10": {"on_each_member's_sign": {"agree": 2, "disagree": 0}, "on_each_pair's_order": {"agree": 1, "disagree": 0}, "mean_difference": 1.47, "mean_absolute_difference_as_percent_of_the_mean_size": 45.1, "mean_absolute_difference_in_changes_between_members_as_percent_of_their_mean_size": 12.2}}}, {"quantity": "the reaction energy, in eV", "methods_and_checks": ["Plane-wave PAW DFT on slabs in the DFT code, with no zero-point terms. A learned potential proposed the structures, r²SCAN+rVV10 converged them, and any other method is a single point on those. This sort of step missed our check against measurements. Against 10 barriers from the gas to the dissociation of H₂, CH₄ and NH₃ on elemental metals, derived from experiments, r²SCAN+rVV10 was off by 0.34 eV on average (55% of their mean size), and too low in 9. Of 24 differences over 0.3 eV between those cases, r²SCAN+rVV10 had the right sign in 24, and was off by 0.26 eV (35%) on average. Most of the references are for a rigid face, where ours relaxes. That of H₂ on Ru is on the way in from the gas, where ours is a later saddle. No precursor was checked. RPBE has no dispersion term, so can put a state that dispersion binds, as it does a large adsorbed molecule, far too high. The methods' agreement is therefore also counted without it."], "members": [{"member": "Al (monomer)", "note": "Its own record lists a doubt.", "r²SCAN+rVV10": -3.41, "rev-vdW-DF2": -2.95, "RPBE": -1.48}, {"member": "B", "note": "Its own record lists a doubt.", "r²SCAN+rVV10": -3.7, "rev-vdW-DF2": -3.18, "RPBE": -1.83}], "agreement": {"margin": 0.03, "all methods but RPBE": {"on_each_member's_sign": {"agree": 2, "disagree": 0}, "on_each_pair's_order": {"agree": 1, "disagree": 0}}, "all methods": {"on_each_member's_sign": {"agree": 2, "disagree": 0}, "on_each_pair's_order": {"agree": 1, "disagree": 0}}, "rev-vdW-DF2 against r²SCAN+rVV10": {"on_each_member's_sign": {"agree": 2, "disagree": 0}, "on_each_pair's_order": {"agree": 1, "disagree": 0}, "mean_difference": 0.49, "mean_absolute_difference_as_percent_of_the_mean_size": 13.8, "mean_absolute_difference_in_changes_between_members_as_percent_of_their_mean_size": 20.7}, "RPBE against r²SCAN+rVV10": {"on_each_member's_sign": {"agree": 2, "disagree": 0}, "on_each_pair's_order": {"agree": 1, "disagree": 0}, "mean_difference": 1.9, "mean_absolute_difference_as_percent_of_the_mean_size": 53.4, "mean_absolute_difference_in_changes_between_members_as_percent_of_their_mean_size": 20.7}}}]}